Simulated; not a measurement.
{"film": "NiAl", "face": "NiAl(100)", "precursor": "Ni(dmap)2", "co_reactants": ["Al(C2H5)3"], "abbreviations": {"Hdmap": "1-dimethylamino-2-propanol, C5H13NO", "dmap": "1-dimethylamino-2-propoxide, C5H12NO"}, "about": "A calculated cycle of thermal atomic layer deposition (ALD), in growth on one face of the film itself, so it says nothing of nucleation on another material. Its values are calculated, and use a measurement only where they say so. The precursor and the process may never have been tried, and volatility wasn't calculated. * marks an adsorbed species, (g) a gas and (s) a solid. Formulas show which atoms are joined, and no multiple bonds.", "caveat": "In rev-vdW-DF2's tests of this slab with Cl, CO and an adatom, a finer k-mesh than the energies' moved an energy of adsorption by up to 0.02 eV (1.4%), a wider cell (where the site was the same) by 0.007 eV (0.4%), and more held layers by 0.03 eV (1.9%), where the percentages are of those energies' mean size.", "series": ["Thermal ALD on NiAl(100) with Al(C2H5)3, in which the metal's precursor changes", "Thermal ALD on NiAl(100) from Ni(dmap)2, in which the co-reactant changes", "Thermal ALD from Ni(dmap)2 and Al(C2H5)3, in which the film or its face changes"], "conditions": "Ni(dmap)2 at 10 Pa for 2 s, then Al(C2H5)3 at 100 Pa for 10 s, each followed by 5 s in vacuum. Single Al(C2H5)3 units are in equilibrium with larger molecules, which are taken to land as such units with no barrier.", "method": {"slab": "The slab was cut from the crystal at rev-vdW-DF2's lattice (a = 2.881 Å), and is 8.6 Å thick, with its lowest 57% of atoms held and Al outermost. In rev-vdW-DF2 its surface energy is 26% above that of the lowest face that was tried, (110), at chemical potentials midway between those of the film's equilibria with its two neighbouring solids.", "dft": "Plane-wave PAW DFT in our DFT code. Each adsorbed fragment and each step was calculated alone on a slab about 11 to 14 Å wide. Learned potentials proposed poses and paths, and rev-vdW-DF2 gave the structures and the adsorbates' harmonic vibrations. r²SCAN+rVV10, optB88-vdW and RPBE are single points on those. optB88-vdW is close kin to rev-vdW-DF2, so their agreement shows little. RPBE has no dispersion, and can leave a molecule unbound on those structures, which acts as a false barrier to its landing, so its kinetics means little for bulky precursors.", "network": "The steps were listed by rule: the loss of each ligand, the scissions of small fragments, chosen transfers of H and of ligands, and the ways to volatile products. A step outside that list may be faster. A metal complex or silane that any of our cycles doses is taken only in the pose in which it lands, even where a step makes it on the face. Some have a form that is lower by 0.2 to about 2 eV, so such a step can be far too slow. A larger ligand breaks down only by the one or two routes that a rough search with the learned potential PET-MAD found easiest, and takes H in one order. That choice matters: for one Ru precursor, adding other cycles' carbon fragments cut the growth 7 to 600 times, and the precursor's own deposition thousands of times. The co-reactant by itself runs on all this cycle's steps, which depend on the precursor's ligands, so its own deposit, and whether growth counts as self-limited, can differ greatly between cycles on one face.", "rates": "Harmonic transition-state theory, on the adsorbates' own modes less a saddle's lowest, with those under 50 cm⁻¹ raised to that, and ideal gases with their full entropy. There's no tunnelling, and equivalent paths count once. Diffusion and a molecule's landing in its adsorbed state are assumed to have no barrier. An atom joins or leaves a solid, with no barrier, as a bare adatom. On a flat face a lone one usually lies well above the solid, so the last ligand may leave more easily at a real step or island. A metal atom can also do so with one of the face's O, as at a kink, and in a further run with one halogen. Either can give etching, which may or may not be real. Where DFT's layers of a compound film's own elements, or of Al or Zn, gather into islands, atoms also pass straight between those and the solids, which can speed etching as well as growth, though a step's values are a lone adatom's. Other atoms first have to leave theirs.", "simulation": "Our own mean-field rate equations, with 15 sites a nm² and nothing fitted to measurements, ran from the clean face for up to 100 cycles. Residues can go on building up for thousands, so even a growth that isn't marked as still changing may later fall, or stop. By-products never return, one with a metal, Si or B but no C or H leaves no faster than its vapour pressure in that functional allows (where it isn't also a reactant, and the calculated solids and 100 Pa of O2 can make it up; RPBE's is often many powers of ten above the others', and can give false etching), and the face keeps its structure. In a cycle, residues stay on top and block the face, and a solid that their chemical potentials favour is only noted. The precursor was also run by itself, on the steps that all its cycles on this face share, and once more with its metal's carbides, nitrides, oxides and phosphides free to grow and one atomic layer of the film within reach. Any carbon of its own can also become graphite, with no barrier, in a third such run, and in no other. In those three its own O, and its N except on a nitride, are crowded as its other fragments are. No other solid has a surface of its own, so the model can miss the growth of an oxide that ends a real window. The cycles ended sooner only where they repeated exactly, or were very slow to integrate. Any others are marked as still changing if their deposit varied by over 5% plus 0.005 atoms a nm² in the last 30, unless they swing. A swing's mean can depend on the time steps. The metal and each calculated compound of the film's two elements can grow, with no barrier to nucleation or to mixing, though a bare metal atom reaches a compound only through its pure solid, and one atomic layer of the earlier film can react in each cycle, or in the whole of a reactant's run by itself. Many windows rest on that depth. Bare foreign adatoms that are under 1e-20 a site name no solid, unless the face also holds islands of them, or bare carbon chains.", "crowding": "A fragment's binding weakens as in DFT's layers of it, or of one with the same two or more atoms other than H, and steeply beyond the densest, which a small cell can make too sharp for a large ligand. Any other, and NH3, is raised by the layer's spreading pressure times its van der Waals footprint, and if it's volatile by at most its binding. Any attraction in DFT's layers is left out, unless single atoms gather into islands. A gas with a calculated vapour pressure counts as volatile above 1e-4 Pa, a sharp switch that can itself start or stop the growth. Only this cycle's own layers lend their curves, so another cycle on this face may crowd the same fragment differently. A molecule that may lie on top of the layer takes almost no room, so one that evaporates slowly can pile up past a layer. A metal complex's saddle is raised as its reactants are, and any other by the mean of its two sides. There are no hydrogen bonds between unlike species, so NH3 and H2O are hindered too much. In 5678 of our rev-vdW-DF2 calculations of a fragment or a saddle in a layer of another, made after this rule was chosen, the mean rise was 0.52 eV, and 0.80 eV by this rule, whose mean error was 0.50 eV (77% of the rises' mean size). 40% of those layers were of O, CO, Cl or F, and 75% on pure metals. A full layer can jam, since a step's products need their whole size in it, which can give a false lack of growth. Growth can be very sensitive to those sizes: making one residue 7% smaller cut one cycle's a hundredfold, and giving fragments that differ only in H their own sizes, in place of one, moved some onsets by over 200 K, in several functionals alike. The model also assumes that H crowds only H, that bare metal atoms crowd only each other, that a co-reactant's own O, N, halogen, Si, B, Al or Zn species crowd only each other (but for O beside a halide or oxide precursor), and that all the rest crowd each other. In DFT's layers those groups do crowd each other. The assumption stands in for a real layer's defects and for reactions on top of it, so the groups' amounts can add up to more than a real face holds. One further run has a single group. Where a layer was calculated in two cells, and its lone fragment binds more strongly in the wider one than in the narrower, that gain is left out, as is any smaller repulsion."}, "checks_against_measurements": ["This model missed our pass mark against published processes (70% of each outcome right, and temperatures within 50 K, better than guessing their median and 75% in order). So did an earlier version, whose cases guided its changes. It ran at its own doses, on flat faces, and is fitted to no case, but wasn't built blind to any. Growth counted, self-limited or not, at any temperature that the paper tried, unless one foreign solid stayed favoured. The figures are rev-vdW-DF2's. Its new cases are too few for a pass. Of 6 processes that grew the metal, it grew it in 3, but all of those are just old cases with one more dose. In 6 that grew an oxide or a nitride, it grew no metal, but nothing else either. For 7 precursors, its temperatures of decomposition were a mean 219 K from the published ones (42% of the absolute temperature; +162 K with its sign), or 120 K (23%; +40 K) if their carbon can become graphite, against 85 K for guessing their median. Many of the published ones are only upper bounds, and one is disputed. On the old cases, which are no test of the changes, it grew the metal in 19 of the 24 that did (RPBE in 4, and rev-vdW-DF2 in 2 if every adsorbate crowds every other), and wrongly in 3 of the 11 that didn't. It was off by 78 K (16%; +58 K) in 18 lowest reported temperatures of growth, against 47 K for guessing, and by 267 K (50%; +255 K) in 8 of decomposition, or 126 K (24%; +37 K) with graphite, against 86 K. Temperatures outside 50 to 650 °C count as those ends, and without graphite 9 of the 15 precursors didn't decompose below 650 °C. Most of the processes that grew the metal burn the ligands of Ru, Rh or Ir, and none confirms the model's growth from a chloride, or of a silicide or an aluminide.", "The model also missed our pass mark on published processes for Co, Cu, Ni, Pt, W and four nitrides, with no silicide or aluminide among them. They were listed beforehand, but the model was then changed after runs on closely related cycles, and a few weren't calculated. In rev-vdW-DF2 it grew the metal in 13 of 15 that did (7 if every adsorbate crowds every other, and 4 in RPBE), though two of those were only a Cu precursor's own decomposition. The count stayed at 13 until more of nitrogen's steps were added, which made it 14, but that came after these results had been seen, so the gain is no test. It grew the metal in just 2 of 12 more that had been set aside as poorer tests. It grew a conducting nitride in 2 of 10 that did, and only from 450 °C. Of 28 that gave an oxide, another nitride or nothing, it wrongly grew the conductor in 11 (4 with that crowding), and nothing in 14. With O₂ or O₃ as the only co-reactant, all 12 processes of Co, Cu, Ni and W really gave oxides, but it gave the metal in 7. It was off by a mean 122 K (23% of the absolute temperature; +89 K with its sign) in 11 lowest reported temperatures of growth, most of all on the nitrides, against 79 K for guessing their median. In 11 temperatures of decomposition, many only bounds and none on Cu or Ni, it was off by 264 K (51%; +264 K), or 135 K (26%; +84 K) with graphite, against 66 K. Those figures count as 650 °C the 2 that didn't grow below that, and the 7 that didn't decompose (1 with graphite).", "Against the tabulated enthalpies of 26 whole reactions of 12 precursors (halides, carbonyls and RuO₄), for each molecule of precursor, the mean absolute error was 1.57 eV (47% of the mean size) in rev-vdW-DF2, 1.59 (47%) in r²SCAN+rVV10, 1.94 (57%) in optB88-vdW and 1.76 (52%) in RPBE. Every one was too far uphill in every method, so the methods' spread doesn't show this error. VASP repeated three of them in all but RPBE, and was a further 0.05 to 0.36 eV uphill (2% to 13% of the error). In rev-vdW-DF2, 93 differences between them of over 0.3 eV (5.1 on average) were 15% off, and 95% had the right sign. So rev-vdW-DF2 missed our pass mark (0.5 eV and 15%). For 3 that burn two precursors' ligands, the mean absolute error was 5.53 eV (8.9% of the mean size) in rev-vdW-DF2, 4.46 (7.1%) in r²SCAN+rVV10, 5.67 (9.1%) in optB88-vdW and 4.88 (7.8%) in RPBE. So rev-vdW-DF2 missed our pass mark (the same).", "Against 15 barriers of small molecules on Ru, Rh, Ir and NiAl, derived from measurements (three are those of functionals that match molecular beams, one of them RPBE), the mean absolute error was 0.41 eV (46% of the mean size) in rev-vdW-DF2, 0.50 (55%) in r²SCAN+rVV10, 0.35 (39%) in optB88-vdW and 0.16 (18%) in RPBE. On average rev-vdW-DF2 put the 7 from the gas 0.56 eV (77%) too low, the 5 splittings on the surface 0.29 eV (31%) too low and the 3 recombinations 0.28 eV (22%) too high. In rev-vdW-DF2, 29 differences between them of over 0.2 eV (0.87 on average) were 58% off, and 86% had the right sign. So rev-vdW-DF2 missed our pass mark (0.2 eV and 25%, with differences under 50% off and 85% right in sign). RPBE met it. Trends between faces are barely tested. No measured case had a halogen, a precursor or a large ligand, or was on Mo or a silicide.", "Against 9 binding energies of H, O and small molecules on Ru, Rh and Ir, derived from measurements, the mean absolute error was 0.33 eV (29% of the mean size) in rev-vdW-DF2, 0.49 (43%) in r²SCAN+rVV10, 0.33 (29%) in optB88-vdW and 0.29 (25%) in RPBE. In rev-vdW-DF2, all of them were too strong. RPBE's error is mostly that of NH₃ and two alkanes, which it binds too weakly or not at all. In rev-vdW-DF2, 7 differences between them of over 0.2 eV (0.61 on average) were 25% off, and 100% had the right sign. So rev-vdW-DF2 missed our pass mark (0.2 eV and 25%, with differences under 50% off and 85% right in sign). Trends between faces are barely tested. No measured case had a halogen, a precursor or a large ligand, or was on Mo or a compound."], "this_network": {"fragments": 75, "steps": {"with a saddle": 111, "with no saddle on their lowest proposed path": 4, "with an estimated top": 3, "left out for want of a value": 2}, "layers": 20, "left_out": ["Ni(dmap)* + H* → Ni* + Hdmap*", "Ni(dmap)2* + H* → Ni(dmap)* + Hdmap*"]}, "how_steps_are_given": "Each functional's list is the reaction energy and the barrier (electronic, in eV), and log10 of the rate constant per second at 200, 300 and 400 °C. All are for the bare face, and count from reactants that lie apart, so crowding changes them. A rate is the constant times each reactant's coverage, and a landing's is for one site at its dose's pressure. The bonds and the prefactor are rev-vdW-DF2's, and the prefactor goes with the electronic barrier at 300 °C. The lists of fastest steps rank only scissions, chosen transfers and desorption, and not additions or most other reverse steps, which may be faster.", "cycle": {"simulation": "rev-vdW-DF2's at 50 °C", "outcome": "unlimited growth, off the film's composition, with solid Al2O3 favoured", "its last cycle's balance for each Ni atom, to two figures, without traces but with side reactions, which an endless supply of gas can make huge": "Ni(dmap)2(g) + 0.33 Al(C2H5)3(g) → Ni(s) + 0.37 Al(C2H5)2(dmap)(g) + 1.6 CH3N(CH3)CH2C(CH3)O(g) + 0.34 C2H6(g) + 0.66 H2(g)", "doubt": "For its gases to leave at 50 °C, the model's crowding has to weaken their binding: CH3N(CH3)CH2C(CH3)O's by at least 1.9 eV. On a real face they may stay, or react in another way.", "route": "One closed route along that cycle's net flows, for one unit of Ni. Others run beside it, so its net reaction needn't be the balance. On balance this route takes up no Al(C2H5)3.", "net": {"reaction": "Ni(dmap)2(g) → Ni(s) + 2 CH3N(CH3)CH2C(CH3)O(g) + H2(g)", "electronic energy, and free energy at 200, 300 and 400 °C with each gas at 1 bar, in eV": {"rev-vdW-DF2": [1.03, -1.21, -1.61, -2.01], "r²SCAN+rVV10": [1.39, -0.84, -1.24, -1.64], "optB88-vdW": [1.13, -1.11, -1.51, -1.9], "RPBE": [0.17, -2.07, -2.47, -2.86]}, "agreement": "The functionals agree on the sign at 300 °C, where they differ by up to 1.23 eV, or 72% of its mean size.", "by_other_methods": {"about": "Enthalpy at 298 K, partly from measurement. The gases and the solid's free atoms are in each method, in Gaussians, with rev-vdW-DF2's vibrations. The atoms condense by their elements' measured enthalpies of sublimation (CRC Handbook, 2000), and a compound forms from its elements in rev-vdW-DF2. It has no spin–orbit coupling, whose lowering of a heavy atom would put deposition further downhill. No rate or simulation uses it. Against the tabulated enthalpies of 12 reductions of gaseous halides and oxides by H₂, the mean absolute error was 0.46 eV (20% of the mean size) in ωB97M-V, 0.55 (23%) in ωB97M(2) and 0.35 (15%) in CCSD(T). So ωB97M-V missed our pass mark (0.5 eV and 15%). On the 26 reactions by which the slabs' methods were checked, the mean absolute error was 0.72 eV (21% of the mean size) in ωB97M-V, 0.85 (25%) in ωB97M(2) and 0.32 (9.4%) in CCSD(T). On the 3 that burn ligands, the mean absolute error was 1.68 eV (2.7% of the mean size) in ωB97M-V, 1.68 (2.7%) in ωB97M(2) and 0.32 (2.1%) in CCSD(T) (on the 1 that gave a value). No scored case had Rh or Ir. The double hybrid ωB97M(2) can break down on Ni and Co complexes: it gives 4.0 eV for Ni(CO)4 → Ni + 4 CO, over twice CCSD(T)'s 1.9. No scored case had Co.", "enthalpy_at_25_°C_eV": {"CCSD(T)": 1.46, "ωB97M-V": 0.66, "ωB97M(2)": 1.64}}}, "doses": [{"dose": "Ni(dmap)2", "sum": "Ni(dmap)2(g) → Ni(s) + 2 CH3N(CH3)CH2C(CH3)O(g) + H2(g)", "steps": [{"step": "Ni(dmap)2(g) → Ni(dmap)2*", "rev-vdW-DF2": [-5.77, 0.0, 3.7, 3.7, 3.6], "r²SCAN+rVV10": [-5.92, 0.0, 3.7, 3.7, 3.6], "optB88-vdW": [-5.98, 0.0, 3.7, 3.7, 3.6], "RPBE": [-3.58, 0.0, 3.7, 3.7, 3.6]}, {"step": "Ni(dmap)2* → Ni(dmap)* + dmap*", "rev-vdW-DF2": [-0.78, 0.18, 11.1, 11.4, 11.6], "r²SCAN+rVV10": [-0.75, 0.26, 10.2, 10.7, 11.0], "optB88-vdW": [-0.75, 0.17, 11.1, 11.4, 11.6], "RPBE": [-0.98, 0.11, 11.8, 12.0, 12.1], "bonds_at_the_saddle": "Ni–O 3.02 Å", "log10_prefactor": 12.9}, {"step": "Ni(dmap)* → Ni* + dmap*", "rev-vdW-DF2": [0.17, 0.67, 6.5, 7.6, 8.5], "r²SCAN+rVV10": [0.3, 0.75, 5.6, 7.0, 7.9], "optB88-vdW": [0.14, 0.62, 6.9, 8.1, 8.8], "RPBE": [0.19, 0.61, 7.0, 8.1, 8.9], "bonds_at_the_saddle": "Ni–N 2.76 Å", "log10_prefactor": 13.5}, {"step": "dmap* → CH3N(CH3)CH2C(CH3)O* + H*", "times": "2", "rev-vdW-DF2": [-0.3, 0.93, 5.2, 6.6, 7.6], "r²SCAN+rVV10": [-0.31, 1.0, 4.4, 6.0, 7.1], "optB88-vdW": [-0.35, 0.93, 5.1, 6.5, 7.5], "RPBE": [-0.16, 0.95, 5.0, 6.4, 7.4], "bonds_at_the_saddle": "C–H 2.03 Å", "log10_prefactor": 14.7}, {"step": "CH3N(CH3)CH2C(CH3)O* → CH3N(CH3)CH2C(CH3)O(g)", "times": "2", "rev-vdW-DF2": [3.38, 3.38, -14.8, -8.6, -4.4], "r²SCAN+rVV10": [3.63, 3.63, -17.5, -10.9, -6.3], "optB88-vdW": [3.51, 3.51, -16.2, -9.8, -5.4], "RPBE": [1.82, 1.82, 1.8, 5.0, 7.3], "log10_prefactor": 21.1}, {"step": "2 H* → H2*", "rev-vdW-DF2": [1.0, 1.2, 0.7, 2.9, 4.5], "r²SCAN+rVV10": [1.13, 1.35, -0.9, 1.6, 3.4], "optB88-vdW": [1.07, 1.28, -0.2, 2.2, 3.9], "RPBE": [0.84, 1.16, 1.1, 3.3, 4.8], "bonds_at_the_saddle": "H–H 0.83 Å", "log10_prefactor": 13.5}, {"step": "H2* → H2(g)", "rev-vdW-DF2": [0.04, 0.04, 11.3, 11.2, 11.1], "r²SCAN+rVV10": [0.03, 0.03, 11.4, 11.3, 11.2], "optB88-vdW": [0.05, 0.05, 11.2, 11.1, 11.0], "RPBE": [0.0, 0.0, 11.7, 11.5, 11.4], "log10_prefactor": 11.5}, {"step": "Ni* → Ni(s)", "reaction_energy_eV": {"rev-vdW-DF2": 0.21, "r²SCAN+rVV10": -0.05, "optB88-vdW": 0.28, "RPBE": 0.38}}]}]}, "competing_reactions": {"fastest_steps_of_each_reactant_and_ligand": {"Ni(dmap)2*": [{"step": "Ni(dmap)2* → Ni(dmap)* + dmap*", "values": "as above"}, {"step": "Ni(dmap)2* → Ni(CH3N(CH3)CH2C(CH3)O)(dmap)* + H*", "rev-vdW-DF2": [0.04, 1.18, 2.6, 4.5, 5.8], "r²SCAN+rVV10": [0.02, 0.89, 5.7, 7.0, 8.0], "optB88-vdW": [-0.01, 1.17, 2.7, 4.6, 5.9], "RPBE": [0.24, 1.29, 1.5, 3.5, 5.0], "bonds_at_the_saddle": "C–H 1.96 Å", "log10_prefactor": 14.9}, {"step": "Ni(dmap)2* → Ni(dmap)2(g)", "rev-vdW-DF2": [5.77, 5.77, -42.0, -31.5, -24.1], "r²SCAN+rVV10": [5.92, 5.92, -43.6, -32.8, -25.2], "optB88-vdW": [5.98, 5.98, -44.3, -33.4, -25.7], "RPBE": [3.58, 3.58, -18.7, -12.2, -7.6], "log10_prefactor": 19.3}], "Al(C2H5)3*": [{"step": "Al(C2H5)3* → Al(C2H5)2* + C2H5*", "note": "Its lowest proposed path had no saddle. Any further barrier is the height of a pose on that path over the lowest one. In DFT further bonds parted beyond its top.", "rev-vdW-DF2": [-1.06, 0.0, 13.0, 13.1, 13.1], "r²SCAN+rVV10": [-1.05, 0.0, 13.0, 13.1, 13.1], "optB88-vdW": [-1.06, 0.0, 13.0, 13.1, 13.1], "RPBE": [-1.25, 0.0, 13.0, 13.1, 13.1], "log10_prefactor": 13.1}, {"step": "Al(C2H5)3* → Al(C2H5)3(g)", "rev-vdW-DF2": [1.5, 1.5, 3.0, 5.6, 7.5], "r²SCAN+rVV10": [1.7, 1.7, 0.9, 3.9, 6.0], "optB88-vdW": [1.53, 1.53, 2.7, 5.4, 7.3], "RPBE": [0.19, 0.19, 13.0, 13.1, 13.1], "log10_prefactor": 18.8}], "dmap*": [{"step": "dmap* → CH3N(CH3)CH2C(CH3)O* + H*", "values": "as above"}], "C2H5*": [{"step": "C2H5* → C2H4* + H*", "rev-vdW-DF2": [-0.39, 1.01, 2.9, 4.5, 5.6], "r²SCAN+rVV10": [-0.39, 1.05, 2.6, 4.2, 5.3], "optB88-vdW": [-0.44, 1.07, 2.3, 4.0, 5.1], "RPBE": [-0.24, 1.19, 1.1, 3.0, 4.3], "bonds_at_the_saddle": "C–H 1.57 Å", "log10_prefactor": 13.4}, {"step": "C2H5* → CH3CH* + H*", "rev-vdW-DF2": [-0.15, 1.28, 0.4, 2.5, 4.0], "r²SCAN+rVV10": [-0.12, 1.34, -0.3, 2.0, 3.5], "optB88-vdW": [-0.2, 1.32, -0.1, 2.1, 3.6], "RPBE": [-0.05, 1.38, -0.7, 1.6, 3.2], "bonds_at_the_saddle": "C–H 1.62 Å", "log10_prefactor": 13.7}, {"step": "C2H5* → CH2* + CH3*", "rev-vdW-DF2": [-0.59, 1.72, -4.5, -1.4, 0.7], "r²SCAN+rVV10": [-0.64, 1.81, -5.5, -2.2, 0.1], "optB88-vdW": [-0.67, 1.72, -4.5, -1.4, 0.7], "RPBE": [-0.54, 1.86, -5.9, -2.6, -0.3], "bonds_at_the_saddle": "C–C 2.16 Å", "log10_prefactor": 13.7}]}, "the_precursor_alone": {"about": "One dose and purge of the precursor on the clean face at 400 °C, in rev-vdW-DF2's simulation.", "gases_given_off_less_taken_up_per_nm2": {"CH3N(CH3)CH2C(CH3)O(g)": 250000, "H2(g)": 120000, "Ni(dmap)2(g)": -120000, "CH3CCH(g)": 11, "CH3NCH2(g)": 10, "HCN(g)": 0.85, "Hdmap(g)": 0.76}, "left_on_each_nm2": {"Ni*": 12, "O*": 11, "Al(dmap)*": 1.2, "C*": 0.2}, "one_of_its_routes": "Ni(dmap)2(g) → Ni(s) + 2 CH3N(CH3)CH2C(CH3)O(g) + H2(g)", "steps": [{"step": "Ni(dmap)2(g) → Ni(dmap)2*", "values": "as above"}, {"step": "Ni(dmap)2* → Ni(dmap)* + dmap*", "values": "as above"}, {"step": "Ni(dmap)* → Ni* + dmap*", "values": "as above"}, {"step": "dmap* → CH3N(CH3)CH2C(CH3)O* + H*", "times": "2", "values": "as above"}, {"step": "CH3N(CH3)CH2C(CH3)O* → CH3N(CH3)CH2C(CH3)O(g)", "times": "2", "values": "as above"}, {"step": "2 H* → H2*", "values": "as above"}, {"step": "H2* → H2(g)", "values": "as above"}, {"step": "Ni* → Ni(s)", "values": "as above"}]}, "by_thermodynamics": {"about": "Each reactant's most favourable overall reaction by itself or with the film, whatever its rate, among the calculated solids and this network's gases, by rev-vdW-DF2's free energy at 300 °C.", "Ni(dmap)2": {"reaction": "59/6 NiAl(s) + Ni(dmap)2(g) → 13/6 Ni5Al3(s) + 2/3 Al2O3(s) + 2 AlN(s) + 4 C(s) + 6 CH4(g)", "electronic energy, and free energy at 200, 300 and 400 °C with each gas at 1 bar, in eV": {"rev-vdW-DF2": [-13.18, -16.65, -17.25, -17.84], "r²SCAN+rVV10": [-13.57, -17.03, -17.64, -18.23], "optB88-vdW": [-14.14, -17.61, -18.21, -18.8], "RPBE": [-12.12, -15.58, -16.19, -16.78]}, "agreement": "The functionals agree on the sign at 300 °C, where they differ by up to 2.02 eV, or 12% of its mean size."}, "Al(C2H5)3": {"reaction": "2 NiAl(s) + Al(C2H5)3(g) → Ni2Al3(s) + 9/4 C(s) + 15/4 CH4(g)", "electronic energy, and free energy at 200, 300 and 400 °C with each gas at 1 bar, in eV": {"rev-vdW-DF2": [-2.68, -4.12, -4.39, -4.65], "r²SCAN+rVV10": [-2.75, -4.18, -4.45, -4.71], "optB88-vdW": [-2.64, -4.08, -4.34, -4.6], "RPBE": [-2.52, -3.95, -4.22, -4.48]}, "agreement": "The functionals agree on the sign at 300 °C, where they differ by up to 0.23 eV, or 5% of its mean size."}}, "decomposition_in_the_gas": {"method": "Single points in Gaussian bases in our DFT code, on PBE0-D3(BJ) structures, for the single steps that a search with the learned potential OrbMol-v2 found likeliest. Saddles have transition-state theory's rates, and bonds that break without one a ceiling, from rejoining at every collision. The rates are for 10 Pa of the vapour in 100 Pa of N2, and are forward ones alone, so less is lost where the products rejoin. Surfaces, chains and routes of several steps aren't counted, and can be far faster. Against 5 measured rates of silanes' and aluminium alkyls' eliminations at high pressure, the rates were off by a mean factor of 18.1 in ωB97M-V, 19.8 in PBE0-D3(BJ) and 86.0 in r²SCAN-D4. As free-energy barriers, in ωB97M-V, 8 differences between them of over 0.2 eV (0.68 on average) were 29% off, and 100% had the right sign. So ωB97M-V missed our pass mark (tenfold, with differences under 50% off and 85% right in sign). No transition metal's rate was checked, nor the slowing at low pressure. These rates aren't in the simulation.", "Ni(dmap)2": {"fastest_at_400_°C": "Ni(dmap)2 → NiH(dmap) + CH3N(CH3)CH2C(CH3)O", "doubts": ["Some of these results are doubtful; see the notes after them."], "log10 of the calculated channels' forward rate per second at 200, 300 and 400 °C": {"ωB97M-V": [-4.7, -1.4, 0.9], "PBE0-D3(BJ)": [-3.3, -0.3, 1.9], "r²SCAN-D4": [-3.3, 0.2, 2.5], "ωB97M(2)": [-8.7, -3.2, 0.1], "CCSD(T)": [-6.8, -1.6, 0.8]}, "notes_on_the_results": {"doubts": ["The total lacks Ni(dmap)2 → Ni(dmap)(CH3) + CH3N(CH3)CH2CHO, which has no rate but may be faster.", "The fastest channel, Ni(dmap)2 → NiH(dmap) + CH3N(CH3)CH2C(CH3)O, needs a change of spin, so its real rate may be lower by many powers of ten.", "ωB97M-V's energy of Ni(dmap)2 → NiH(dmap) + CH3N(CH3)CH2C(CH3)O is 44 kJ/mol below CCSD(T)'s 293 (both electronic), so the main value is unsure.", "The energy of Ni(dmap)2 → NiH(dmap) + CH3N(CH3)CH2C(CH3)O by ωB97M(2) lies 49 kJ/mol outside the other functionals' 243 to 262 (all electronic). Either side may be wrong."]}}, "Al(C2H5)3": {"fastest_at_400_°C": "Al(C2H5)3 → AlH(C2H5)2 + C2H4", "log10 of the calculated channels' forward rate per second at 200, 300 and 400 °C": {"ωB97M-V": [-1.5, 1.0, 2.8], "PBE0-D3(BJ)": [-0.8, 1.6, 3.3], "r²SCAN-D4": [0.5, 2.6, 4.2], "ωB97M(2)": [-2.0, 0.6, 2.4], "CCSD(T)": [-1.8, 0.8, 2.6]}}}}, "simulated_growth": {"about": "Simulated every 25 °C. Growth is the metal's atoms a nm² in the last cycle, and counts from 0.15. It's unlimited, as in chemical vapour deposition, if it's over 30 or if a dose of the precursor by itself still deposits over a quarter as much after 200 to 1,900 s of it, on the shared steps, which lack any traps or routes that this cycle's add. That deposit may then still be changing, by tenfold or more. What one reactant deposits otherwise is named at about that share, and etching is a net loss of the metal. Such rates assume an endless supply of gas. Self-limited growth needn't be saturated, since the cycle may clear the residues that stop a reactant by itself. A window is where growth is self-limited, the metal's share of the deposit is within 9 at.% of the film's, the precursor doesn't go on depositing with its residues, and no foreign solid is named. One is named only if it's favoured at the end of every dose (in unlimited growth, of the precursor's), among the elements and the incomplete set of compounds, nearly all binary, that were calculated. The face also has to hold over one atom a nm² of each of its foreign elements, even if only in whole ligands, so a solid may be favoured within a window too. Of several, the one that gains most for each of its atoms is named, though another may be more stable. Where the cycles swing, and no solid passes that test in all of them, one that passes it in over half of them is named. All four functionals put every checked deposition from a halide, a carbonyl or RuO4 too far uphill, by about half of its enthalpy's mean size, so a lack of growth, or etching, may be false even where they agree.", "doubt": "Any metal from the precursor by itself grows at this compound face's rates, though it would soon cover the face, so such growth may be false. As the precursor lands, a ligand already lets go of much of its hold on the metal, so its binding includes that, and its first barriers aren't those of the whole molecule. Whether a search finds such a form is partly chance, and can make similar precursors' binding differ by over 2 eV. The precursor's carbon has no sink in the model's main runs, so any that stays shuts the face, and limits the growth by assumption. A lack of deposition by the precursor alone, or a window's upper end, is therefore no sign that it's stable. In the other limit, if its carbon can also become graphite with no barrier, which may be too easy, the precursor alone first goes on depositing at 50 °C in rev-vdW-DF2. Only bare C atoms and chains become graphite, so any other fragments can jam the face, and delay that by over 100 K. Near or below the simulated amounts of O*, DFT's layers rebuild the face or react, so their saturation is unsure, and a real face may go on reacting.", "rev-vdW-DF2": {"outcomes": {"50 to 75 °C": "unlimited growth, off the film's composition, with solid Al2O3 favoured", "100 to 125 °C": "unlimited growth, off the film's composition, with solid C favoured", "150 to 200 °C": "unlimited growth, off the film's composition, with solid C favoured; the co-reactant by itself, from the clean face, goes on depositing its own metal", "225 to 400 °C": "unlimited growth, off the film's composition, with solid Al2O3 favoured", "425 to 550 °C": "unlimited growth, off the film's composition, with solid Al2O3 favoured; the co-reactant by itself, from the clean face, goes on depositing its own metal", "575 °C": "unlimited growth, with solid C favoured; a dose converts or removes nearly all of the main solid within reach, so the amounts may depend on that assumed depth; the co-reactant by itself, from the clean face, goes on depositing its own metal", "600 to 650 °C": "unlimited growth, off the film's composition; a dose converts or removes nearly all of the main solid within reach, so the amounts may depend on that assumed depth; the co-reactant by itself, from the clean face, goes on depositing its own metal"}, "°C": [100, 150, 200, 250, 300, 350, 400], "Ni in a cycle": [220, 360, 2000, 12000, 84000, 130000, 87000], "Al in a cycle": [12, 8.2, 49, 420, 7000, 19000, 5400], "Ni from the precursor alone, with no sink for its carbon": [210, 240, 2000, 12000, 70000, 100000, 18000], "Ni from the precursor alone, if its residues can form solids, and its carbon graphite, with no barrier": [210, 240, 2000, 12000, 70000, 100000, 18000], "atoms from Al(C2H5)3 alone, in one dose after a long exposure of the clean face": [5.7, 120, 1200, 700, 770, 3200, 10000], "still_changing_in_the_last_cycle": "125 to 150 and 250 to 425 °C", "C left in broken ligands by its first dose": [0.1, 6.2, 9.6, 8.3, 7.2, 3.3, 0.29]}, "r²SCAN+rVV10": {"outcomes": {"50 °C": "self-limited growth, off the film's composition", "75 to 100 °C": "unlimited growth, off the film's composition, with solid Al2O3 favoured", "125 °C": "unlimited growth, off the film's composition, with solid C favoured", "150 °C": "unlimited growth, off the film's composition, with solid C favoured; the co-reactant by itself, from the clean face, goes on depositing its own metal", "175 to 250 °C": "unlimited growth, off the film's composition, with solid Al2O3 favoured; the co-reactant by itself, from the clean face, goes on depositing its own metal", "275 to 300 °C": "unlimited growth, off the film's composition, with solid C favoured; the co-reactant by itself, from the clean face, goes on depositing its own metal", "325 to 425 °C": "unlimited growth, off the film's composition, with solid Al2O3 favoured; the co-reactant by itself, from the clean face, goes on depositing its own metal", "450 to 600 °C": "unlimited growth, with solid Al2O3 favoured; a dose converts or removes nearly all of the main solid within reach, so the amounts may depend on that assumed depth; the co-reactant by itself, from the clean face, goes on depositing its own metal", "625 to 650 °C": "unlimited growth, off the film's composition, with solid Al2O3 favoured; a dose converts or removes nearly all of the main solid within reach, so the amounts may depend on that assumed depth; the co-reactant by itself, from the clean face, goes on depositing its own metal"}, "°C": [100, 150, 200, 250, 300, 350, 400], "Ni in a cycle": [18, 60, 220, 5400, 52000, 92000, 49000], "Al in a cycle": [7.1, 15, 37, 1300, 20000, 30000, 12000], "Ni from the precursor alone, with no sink for its carbon": [13, 28, 190, 4500, 50000, 31000, 9600], "Ni from the precursor alone, if its residues can form solids, and its carbon graphite, with no barrier": [13, 28, 190, 4500, 50000, 31000, 9600], "atoms from Al(C2H5)3 alone, in one dose after a long exposure of the clean face": [0.73, 24, 380, 3400, 16000, 41000, 85000], "still_changing_in_the_last_cycle": "125 and 175 to 475 °C", "C left in broken ligands by its first dose": [0.046, 3.1, 9.4, 8.6, 7.8, 4.7, 0.021]}, "optB88-vdW": {"outcomes": {"50 °C": "unlimited growth, off the film's composition, with solid Al2O3 favoured", "75 to 150 °C": "unlimited growth, off the film's composition, with solid C favoured", "175 to 200 °C": "unlimited growth, off the film's composition, with solid C favoured; the co-reactant by itself, from the clean face, goes on depositing its own metal", "225 °C": "unlimited growth, off the film's composition, with solid C favoured", "250 to 350 °C": "unlimited growth, off the film's composition, with solid Al2O3 favoured", "375 to 400 °C": "unlimited growth, off the film's composition, with solid C favoured", "425 °C": "unlimited growth, off the film's composition, with solid Al2O3 favoured", "450 to 525 °C": "unlimited growth, off the film's composition, with solid Al2O3 favoured; the co-reactant by itself, from the clean face, goes on depositing its own metal", "550 to 575 °C": "unlimited growth, off the film's composition, with solid Al2O3 favoured", "600 °C": "unlimited growth, with solid C favoured; a dose converts or removes nearly all of the main solid within reach, so the amounts may depend on that assumed depth; the co-reactant by itself, from the clean face, goes on depositing its own metal", "625 °C": "unlimited growth, off the film's composition, with solid C favoured; a dose converts or removes nearly all of the main solid within reach, so the amounts may depend on that assumed depth; the co-reactant by itself, from the clean face, goes on depositing its own metal", "650 °C": "unlimited growth, off the film's composition; a dose converts or removes nearly all of the main solid within reach, so the amounts may depend on that assumed depth; the co-reactant by itself, from the clean face, goes on depositing its own metal"}, "°C": [100, 150, 200, 250, 300, 350, 400], "Ni in a cycle": [21, 130, 890, 8500, 34000, 80000, 29000], "Al in a cycle": [0, 0, 6.1, 97, 530, 1500, 450], "Ni from the precursor alone, with no sink for its carbon": [23, 82, 900, 6600, 30000, 31000, 8000], "Ni from the precursor alone, if its residues can form solids, and its carbon graphite, with no barrier": [23, 82, 900, 6500, 30000, 31000, 8000], "atoms from Al(C2H5)3 alone, in one dose after a long exposure of the clean face": [0.73, 22, 250, 180, 220, 840, 2600], "still_changing_in_the_last_cycle": "100 to 175, 275 to 300 and 350 to 425 °C", "where_the_layer_swings_from_cycle_to_cycle_so_that_the_last_ones'_mean_is_given": "500 °C", "C left in broken ligands by its first dose": [2.1, 11, 9.6, 9.1, 3.8, 0.44, 0.46]}, "RPBE": {"outcomes": {"50 °C": "no growth of NiAl", "75 °C": "self-limited growth, off the film's composition", "100 to 125 °C": "self-limited growth, off the film's composition, with solid C favoured", "150 to 175 °C": "unlimited growth, off the film's composition, with solid C favoured", "200 to 250 °C": "unlimited growth, with solid C favoured; a dose converts or removes nearly all of the main solid within reach, so the amounts may depend on that assumed depth", "275 to 350 °C": "unlimited growth, off the film's composition, with solid C favoured; the precursor by itself deposits more if its residues can form Ni3C (which is unstable to its elements at 300 °C, and so stands for an impure film)", "375 °C": "unlimited growth, off the film's composition; the precursor by itself deposits more if its residues can form Ni3C (which is unstable to its elements at 300 °C, and so stands for an impure film)", "400 °C": "unlimited growth, off the film's composition, with solid C favoured; the precursor by itself deposits more if its residues can form Ni3C (which is unstable to its elements at 300 °C, and so stands for an impure film)", "425 to 650 °C": "unlimited growth, off the film's composition"}, "°C": [100, 150, 200, 250, 300, 350, 400], "Ni in a cycle": [1.4, 1.8, 12, 170, 2100, 4100, 12000], "Al in a cycle": [0.032, 1.0, 9.7, 120, 390, 490, 470], "Ni from the precursor alone, with no sink for its carbon": [0.05, 1.0, 9.2, 140, 1900, 3100, 3500], "the same if its residues can form solids": [0.05, 1.0, 9.4, 170, 2500, 17000, 16000], "Ni from the precursor alone, if its residues can form solids, and its carbon graphite, with no barrier": [0.05, 1.0, 8.7, 120, 1500, 8100, 15000], "atoms from Al(C2H5)3 alone, in one dose after a long exposure of the clean face": [0.1, 0.02, 0.48, 6.7, 12, 14, 17], "still_changing_in_the_last_cycle": "325 to 475 °C", "C left in broken ligands by its first dose": [0.067, 5.0, 5.0, 4.1, 3.4, 3.0, 1.6], "at_50_°C_where_the_cycles_give_no_growth": {"left_on_each_nm2": {"Ni*": 12, "Al(dmap)*": 2.5, "H*": 2.5, "Ni(dmap)*": 2.5}, "most_limiting_step": "dmap* → CH3N(CH3)CH2C(CH3)O* + H*, in the dose and purge of Ni(dmap)2. Its barrier on the bare face is 0.95 eV. Made ten times faster both ways, it raises the growth a few cycles later from 0.0013 to 0.0067, the most of 15 tried that pile up no residue. Over the last 20 of 200 more cycles the mean growth is 0.0041 with that haste, and 0.001 without."}}, "rev-vdW-DF2, if every adsorbate crowds every other": {"50 to 75 °C": "no growth of NiAl, with solid Al2O3 favoured", "100 to 125 °C": "unlimited growth, off the film's composition, with solid Al2O3 favoured", "150 to 325 °C": "unlimited growth, off the film's composition, with solid C favoured", "350 to 650 °C": "unlimited growth, off the film's composition"}}, "one_simulated_cycle": {"about": "Cycle 31 of rev-vdW-DF2's simulation at 50 °C, on each nm². Only the largest amounts are given.", "doses": [{"dose": "Ni(dmap)2", "gases_given_off_less_taken_up": {"CH3N(CH3)CH2C(CH3)O(g)": 18, "Ni(dmap)2(g)": -11, "H2(g)": 7.1, "C2H6(g)": 2.8, "Al(C2H5)3(g)": 1.8, "Al(C2H5)2(dmap)(g)": 0.12, "Hdmap(g)": 0.016}, "left_after_its_purge": {"Ni*": 12, "H*": 6.2, "Ni(dmap)*": 2.5, "Al(C2H5)2(dmap)*": 1.3, "Al(C2H5)(dmap)*": 0.11, "C2H5*": 0.063}, "change_in_solids": {"Ni(s)": 8.5}}, {"dose": "Al(C2H5)3", "gases_given_off_less_taken_up": {"Al(C2H5)3(g)": -5.4, "Al(C2H5)2(dmap)(g)": 3.9, "C2H6(g)": 0.9, "C2H4(g)": 0.34, "[Al(C2H5)3]2(g)": -0.22, "H2(g)": 0.14}, "left_after_its_purge": {"Ni*": 12, "C2H5*": 6.1, "H*": 5.4, "Al(C2H5)2*": 1.9, "Al(C2H5)*": 1.5}, "change_in_solids": {"Ni(s)": 2.5}}]}, "simulated_window_up_to_400_°C": {"rev-vdW-DF2": "none", "r²SCAN+rVV10": "none", "optB88-vdW": "none", "RPBE": "none", "agreement": "No functional has one.", "rev-vdW-DF2, if every adsorbate crowds every other": "none", "rev-vdW-DF2, if the steps whose tops weren't found have no barrier": "none", "self-limited growth, without the window's other conditions": {"rev-vdW-DF2": "none", "r²SCAN+rVV10": "50 °C", "optB88-vdW": "none", "RPBE": "75 to 125 °C"}}}